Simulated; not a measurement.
{"formula": "Cr2MnRuN", "space_group": "Amm2", "property": "altermagnetism and spin splitting", "method": {"name": "r²SCAN", "program": "dft", "known_error": "Its classing of a given order agreed with a second analysis for all 137 antiferromagnets in our tests, so it is as sure as the calculated order and structure."}, "notes": ["The remaining notes are on the crystal's structure and ground state.", "r²SCAN can give a metal moments that are too large, or that the real one lacks, and can choose the wrong order.", "r²SCAN puts the magnetic metals Cr, Fe and Co too low in energy beside many of their compounds, so this crystal's energy above the hull may be too high."], "values": {"is_altermagnet": false, "largest_spin_moment_within_a_sphere_μB": 2.94}, "structure": {"cell": {"a": 3.913, "b": 5.494, "c": 5.483}, "sites": [["Cr", "4d", 0, 0.2408, 0], ["Mn", "2b", 0.5, 0, 0.2867], ["Ru", "2b", 0.5, 0, 0.7822], ["N", "2a", 0, 0, 0.2591]], "relaxed_in": "r²SCAN", "starting_structure": "a calculated one from the Alexandria database"}, "ground_state": {"method": "r²SCAN", "program": "dft", "energy_above_hull_meV_per_atom": 213, "magnetic_order": "antiferromagnetic"}, "notes_on_the_results": {"notes": ["In the calculated order, spins are parallel out to 2.65 Å, and opposed in all of the Cr–Mn pairs at 2.69 Å and in all of the Cr–Cr pairs at 2.74 Å. The real crystal's pattern can be another.", "It isn't an altermagnet, since a translation takes one spin's atoms to the other's, which makes the two spins' bands the same at every k-point. None of the orders that were searched is one.", "The remaining notes are on the crystal's structure and ground state.", "The crystal's relaxation began in space group P4/mmm with 5 atoms in the primitive cell, and didn't keep that symmetry.", "Against the structure on which the magnetic orders were first compared, the lowest one's relaxation shifts atoms by up to 0.11 Å."]}}